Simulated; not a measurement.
{"formula": "NaTlYCl5", "space_group": "C2/c", "property": "electric field gradients and quadrupole couplings", "method": {"name": "r²SCAN+rVV10", "program": "dft", "known_error": "In our tests on 74 crystals, 83 quadrupole couplings of various elements lay typically 10% from the measured ones, and within 25% four times in five, though small ones can be far off."}, "notes": ["The gradients are for atoms at rest. Vzz is the tensor's principal value of largest size. A coupling is the size of eQVzz/h, for the isotope's tabulated quadrupole moment Q (Stone, IAEA, INDC(NDS)-0833, 2021). A site's number counts its element's sites in the structure's order.", "Spin–orbit coupling is left out, which can move the gradients at and beside Tl. In our tests it moved some heavy elements' by next to nothing, and Bi's in Bi₂Se₃ by over half.", "We haven't compared a gradient at Tl with measurement, so the known error doesn't cover it.", "The remaining notes are on the crystal's structure and ground state.", "The gap of a halide in r²SCAN+rVV10 is typically 25 to 35% too narrow, by our tests.", "With spin–orbit coupling a gap in r²SCAN+rVV10 is usually too narrow, so it needn't be nearer the real one than the gap without."], "caution": "Some of these results are doubtful; see the notes after them.", "structure": {"cell": {"a": 8.286, "b": 12.343, "c": 9.597, "beta": 105.17}, "sites": [["Na", "4e", 0, 0.33, 0.25], ["Tl", "4e", 0, 0.6397, 0.25], ["Y", "4a", 0, 0, 0], ["Cl", "4e", 0, 0.9061, 0.25], ["Cl", "8f", 0.1236, 0.1853, 0.1085], ["Cl", "8f", 0.1908, 0.4355, 0.4756]], "relaxed_in": "r²SCAN+rVV10", "starting_structure": "a calculated one from the Alexandria database"}, "values": {"sites": {"Na": {"Vzz_1e21_V_per_m2": 0.69, "asymmetry": 0.65, "isotope": "23Na", "quadrupole_coupling_size_MHz": 1.72, "highest_NQR_line_MHz": 0.92}, "Tl": {"Vzz_1e21_V_per_m2": -12.1, "asymmetry": 0.39}, "Y": {"Vzz_1e21_V_per_m2": 4.76, "asymmetry": 0.61}, "Cl1": {"Vzz_1e21_V_per_m2": -4.62, "asymmetry": 0.87, "Vzz_axis": "at 85° to its shortest bond (to Y)", "isotope": "35Cl", "quadrupole_coupling_size_MHz": 9.12, "highest_NQR_line_MHz": 5.1}, "Cl2": {"Vzz_1e21_V_per_m2": 3.33, "asymmetry": 0.94, "Vzz_axis": "towards a neighbouring Y", "isotope": "35Cl", "quadrupole_coupling_size_MHz": 6.58, "highest_NQR_line_MHz": 3.74}, "Cl3": {"Vzz_1e21_V_per_m2": -3.03, "asymmetry": 0.88, "Vzz_axis": "at 88° to its shortest bond (to Y)", "isotope": "35Cl", "quadrupole_coupling_size_MHz": 5.99, "highest_NQR_line_MHz": 3.36}}}, "ground_state": {"method": "r²SCAN+rVV10", "program": "dft", "energy_above_hull_meV_per_atom": 68, "magnetic_order": "none"}, "notes_on_the_results": {"notes": ["By Löwdin's projections, Cl1's p orbital along the axis of Vzz holds 1.89 electrons, and the two across it 1.79 each on average; Cl2's p orbital along the axis of Vzz holds 1.81 electrons, and the two across it 1.87 each on average; Cl3's p orbital along the axis of Vzz holds 1.89 electrons, and the two across it 1.84 each on average. These counts move charge from anions to cations, so they compare only between sites with like neighbours, and to about 0.03 electron. In our tests an imbalance of under 0.2 electron followed the gradient poorly.", "Where the asymmetry is near 1, Vzz's sign and axis say little."]}, "run_times": {"this_property": ["r²SCAN+rVV10 single point with electric field gradients (16 atoms, 96 k-points): 9 s on 16 vCPUs (Intel Xeon).", "r²SCAN+rVV10 single point (16 atoms, 96 k-points): 16 s on 16 vCPUs (Intel Xeon).", "Together these used 6.7 vCPU-minutes."]}}